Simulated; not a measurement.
{"formula": "BaBe2(BO3)2", "space_group": "Fddd", "property": "band gap under pressure", "method": {"name": "r²SCAN, from cells of slightly less and more volume with the shape and atoms relaxed, at 0 K", "program": "dft", "known_error": "In our tests of r²SCAN on nine mostly stiff crystals without moments, the gap's dE/d ln V was on average 1.0 eV from the measured one and its dE/dP 7 meV per GPa, though a soft crystal's error per GPa can be many times that."}, "notes": ["The remaining notes are on the crystal's structure and ground state.", "The gap in r²SCAN is typically 20 to 30% too narrow, by our tests."], "structure": {"origin_choice": 2, "cell": {"a": 6.289, "b": 11.735, "c": 12.999}, "sites": [["Ba", "8a", 0.125, 0.125, 0.125], ["Be", "16g", 0.125, 0.125, 0.5326], ["B", "16f", 0.125, 0.4102, 0.125], ["O", "16f", 0.125, 0.5273, 0.125], ["O", "32h", 0.0819, 0.3521, 0.0361]], "relaxed_in": "r²SCAN", "starting_structure": "a measured one from the Crystallography Open Database"}, "values": {"gap_slope_with_pressure_meV_per_GPa": 101, "gap_slope_with_log_volume_eV": -8.27, "least_direct_gap_slope_with_log_volume_eV": -8.93, "hydrostatic_bulk_modulus_GPa": 82.2}, "ground_state": {"method": "r²SCAN", "program": "dft", "energy_above_hull_meV_per_atom": 0, "band_gap_eV": 6.26, "magnetic_order": "none"}, "notes_on_the_results": {"notes": ["With 2% less and more volume (steps of 0.02 in ln V), and the shape and atoms relaxed, the pressure changes by +1.71 and −1.58 GPa, which is a bulk modulus of 82.2 GPa. Each 1% of volume changes a by 0.70%, b by 0.29% and c by 0.01%.", "The r²SCAN gap changes by +165 meV when squeezed and by −166 meV when stretched, so dE/d ln V is −8.27 eV and dE/dP is 100.6 meV per GPa.", "The least direct gap changes by +179 meV when squeezed and by −178 meV when stretched, so its dE/d ln V is −8.93 eV and its dE/dP is 108.6 meV per GPa."]}, "run_times": {"this_property": ["r²SCAN relaxation in a fixed cell, 6 runs (22 atoms, 192 k-points): from 11 s (3 steps) to 23 s (5 steps) on 16 vCPUs (AMD EPYC), summing to 99 s.", "r²SCAN single point with band energies, 3 runs (22 atoms, 45 k-points, bands at 33 k-points): 15 to 16 s each on 4 vCPUs (AMD EPYC), summing to 47 s.", "Together these used 30 vCPU-minutes."]}}